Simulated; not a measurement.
{"step": "Al(CH3)3* → Al(CH3)2* + CH3*", "covered_by": "CO*, 12 in the cell, or 11.2 a nm²", "face": "RuAl(100)", "about": "Part of a network of reactions for the thermal atomic layer deposition of RuAl on itself. The slab was cut from the crystal at rev-vdW-DF2's lattice (a = 2.993 Å), and is 8.8 Å thick, with its lowest 57% of atoms held and Al outermost. In rev-vdW-DF2 it had the lowest surface energy of 8 endings of 5 low-index faces that aren't polar, each in its smallest cell, at chemical potentials midway between those of the film's equilibria with its two neighbouring solids. In rev-vdW-DF2's tests of this slab with Cl, CO and an adatom, a finer k-mesh than the energies' moved an energy of adsorption by up to 0.02 eV (0.9%), a wider cell (where the site was the same) by 0.02 eV (0.9%), and more held layers by 0.02 eV (1.2%), where the percentages are of those energies' mean size.", "method": "Plane-wave PAW DFT in our DFT code. rev-vdW-DF2 made the structures and vibrations, from starts that learned potentials proposed, and r²SCAN+rVV10, optB88-vdW and RPBE are single points on those structures. optB88-vdW is close kin to rev-vdW-DF2, so their agreement shows little. RPBE has no dispersion, so it binds large fragments too weakly, to the slab and to each other. A star marks what is adsorbed. Energies are electronic, with no zero-point energy unless they say so. PET-MAD ran with D3 dispersion. The slab is Al48Ru36, with its lowest 48 atoms held, in a cell of 1.07 nm² by 27.5 Å, with a dipole correction. Its k-mesh is 2×2 shifted for structures and 3×3 for energies, which are extrapolated from a Gaussian smearing of 0.2 eV. Each energy had a search for lower electronic states. rev-vdW-DF2's also tested for a magnet, and the other methods have spin only where it found one. In a bond or a structure the slab's atoms are marked (s) and the layer's (l), and z is from the slab's highest atom under the layer alone. Atoms count as bonded within 1.22 times the sum of their covalent radii plus 0.1 Å, and hollows of different stacking aren't told apart. Wavenumbers are with the slab held still, so by the reduced mass the stretch of a bond to one of its atoms is too low, by up to about half where that atom is much the lighter. The layer is held still too, so the stretch of a heavy atom's bond to one of its light atoms can be several times too low. The layer's copies are spectators, and whatever the equation names is added to them. Every structure has that same count, which stay whole on the slab but are arranged anew, and its energy is taken against the layer alone, as its own search arranged it, which needn't be the lowest way. What is added can squeeze the spectators into the rest of a small cell, which can cost more than on a wide face at this coverage. Only a metal atom that is added, bare or in a complex, may bond to spectators, and not if one of its ligands is their like. Any other bond to one counts as another species, and so as another step. Whether such a layer would form, or last at a process's temperature, isn't tested here. Each reactant and product is at its lowest found, in a cell of its own with the whole layer. But Al(CH3)3* was sought by landing the free molecule, so a lower form may lie behind a barrier. A path may pass through such a form, and the values still count from the given one.", "the_layer_alone_in_rev-vdW-DF2": {"copies_by_their_bonds": {"C to 1 Al": 12}}, "search": "The learned potential PET-MAD began 36 scans and 80 guesses with the bonds half made, tried tops in 64 further arrangements of the spectators, and refined the lowest. DFT tried 1 of its lowest paths, and a lower one may exist. Moves between sites, of the spectators too, are taken to be faster than the step.", "known_errors": ["Against 15 barriers of small molecules on Ru, Rh, Ir and NiAl, derived from measurements (three are those of functionals that match molecular beams, one of them RPBE), the mean absolute error was 0.41 eV (46% of the mean size) in rev-vdW-DF2, 0.50 (55%) in r²SCAN+rVV10, 0.35 (39%) in optB88-vdW and 0.16 (18%) in RPBE. On average rev-vdW-DF2 put the 7 from the gas 0.56 eV (77%) too low, the 5 splittings on the surface 0.29 eV (31%) too low and the 3 recombinations 0.28 eV (22%) too high. In rev-vdW-DF2, 29 differences between them of over 0.2 eV (0.87 on average) were 58% off, and 86% had the right sign. So rev-vdW-DF2 missed our pass mark (0.2 eV and 25%, with differences under 50% off and 85% right in sign). RPBE met it. Trends between faces are barely tested. No measured case had a halogen, a precursor or a large ligand, or was on Mo or a silicide.", "In all 26 whole reactions that were checked against tabulated enthalpies (of metal halides, carbonyls and RuO₄), all four methods put the way from the gaseous precursor to the film too far uphill, by a mean 1.6 to 1.9 eV a molecule (47% to 57% of the mean size). Their spread doesn't show this error, and how it's shared among the steps is unknown.", "That check is of clean faces. Among spectators only two values were checked, water's binding among O on Ru and CO's barrier to burning among O on Rh (with 0.44 of a layer, against the measured 0.5), and the mean absolute error was 0.18 eV (20% of the mean size) in rev-vdW-DF2, 0.33 (37%) in r²SCAN+rVV10, 0.18 (21%) in optB88-vdW and 0.27 (30%) in RPBE. These are too few for a pass.", "A lower arrangement may exist. A fragment that is no step's reactant has seldom had such a start.", "Of 161 random states and tops on covered faces, a search twice as long from another seed found one lower by over 0.1 eV for 29 (18%), by 1.12 eV at most, and only a higher one for 25. It found one for 1 of the 2 that had none.", "In 14 random cases with no spin in the narrower cells, VASP's r²SCAN+rVV10 gave the saddles' heights over their two ends within 0.008 eV of this program's on average (1.0% of their mean size), and 0.04 eV at worst."], "outcome": "On the lowest proposed path DFT couldn't converge this step's saddle, so the barrier is only an estimate, which may be too high or too low. The top is no stationary point: DFT relaxed it with its reacting coordinates held where PET-MAD's path was highest, and with springs on any other bond within the adsorbate that was about to part. Its distances from the slab were held too, as a first relaxation slid away from that point or was otherwise unsound. ", "top_above_the_reactants_eV": {"clean": {"rev-vdW-DF2": 0.95, "r²SCAN+rVV10": 1.13, "optB88-vdW": 0.91, "RPBE": 0.85}}, "top_above_the_free_molecule_eV": {"clean": {"rev-vdW-DF2": -0.54, "r²SCAN+rVV10": -0.58, "optB88-vdW": -0.56, "RPBE": 0.3}}, "top_above_the_products_eV": {"clean": {"rev-vdW-DF2": 0.51, "r²SCAN+rVV10": 0.49, "optB88-vdW": 0.54, "RPBE": 0.61}}, "reaction_energy_eV": {"covered": {"rev-vdW-DF2": 1.85, "r²SCAN+rVV10": 1.31, "optB88-vdW": 2.25, "RPBE": 4.36, "range": "3.05 eV, 125% of their mean size (0.94 eV without RPBE)", "signs": "agree"}, "clean": {"rev-vdW-DF2": 0.43, "r²SCAN+rVV10": 0.63, "optB88-vdW": 0.37, "RPBE": 0.24}}, "in_rev-vdW-DF2": {"apart": {"Al(CH3)3*": "it lies clear of the slab", "Al(CH3)2*": "Al to 1 Al; Al to a spectator's O; Al to a spectator's C", "CH3*": "C to 1 Al"}, "at_the_top": {"bonds_to_the_slab_Å": {"Al1–Al(s)": [3.1], "C6–Al(s)": [2.15]}, "own_bonds_Å": {"Al1–C2": 1.93, "Al1–C6": 2.04, "Al1–C10": 1.97}, "bader_charge_e": -0.13, "bader_charges_e": {"Al1": 2.15, "C2": -0.71, "C6": -0.94, "C10": -0.68}, "work_function_eV": {"the_layer_alone": 5.19, "with_it": 4.93}, "wavenumbers_cm-1": "61 132 142 164 178 184 215 223 285 303 359 460 519 565 595 612 647 691 698 706 749 1190 1209 1223 1375 1388 1396 1400 1409 1423 2850 2884 2910 2938 2968 3012 3017 3043 3062", "to_the_nearest_spectators_Å": ["Al1–C(l) 2.44", "H8–C(l) 2.29", "H5–C(l) 2.44"]}}, "notes": ["Al(CH3)3* is bound differently on the clean face (Al to 4 Al and 1 Ru; C to 1 Al (×2)), so the two faces' values are of unlike states.", "Al(CH3)2* is bound differently on the clean face (Al to 4 Al and 1 Ru; C to 1 Al), so the two faces' values are of unlike states.", "The two faces' tops are bound in unlike ways, so their difference includes a change of path.", "In RPBE the reactant lies above the free molecule at this structure, so barriers and rates from that state mean little there."], "doubts": ["Some of these results are doubtful; see the notes after them."], "notes_on_the_results": {"doubts": ["On PET-MAD 7 of 56 starts of Al(CH3)3* broke up, so it may split where it reaches the slab, as most of those starts put it in a ready hole in the layer. Its state is only the lowest that stayed whole.", "In rev-vdW-DF2 3 of 6 starts of Al(CH3)2* didn't stay as they were. The lowest of those bonded to a spectator, or changed or pushed off one, 2.16 eV below the given state, which may be short-lived.", "The top, with the layer, moves an atom of the slab by about 0.76 Å, so it doesn't simply lie on the face as that was cut."]}, "run_times": ["a search for a fragment's layers with the learned potential PET-MAD (132 atoms): 3,800 s on 16 vCPUs (AMD EPYC).", "anneals by molecular dynamics, and relaxations with a learned potential, and not DFT (108 atoms): 190 s on one shared H100.", "relaxations with a learned potential, and not DFT (108 atoms): 2 s on one shared H100.", "rev-vdW-DF2 relaxation of a slab in our DFT code, 5 runs (108 atoms): 61 to 227 s each on 16 vCPUs (AMD EPYC).", "rev-vdW-DF2 single point on a slab in our DFT code, with a search for lower electronic states, 4 runs (108 to 121 atoms): 46 to 442 s each on 16 vCPUs (AMD EPYC, Intel Xeon).", "a search for a fragment's poses with the learned potential PET-MAD (97 atoms): 335 s on 16 vCPUs (AMD EPYC).", "a search for a step's saddles with the learned potential PET-MAD, 2 runs (97 to 121 atoms): 1,321 to 2,727 s each on 16 vCPUs (AMD EPYC).", "a search for a fragment's poses among spectators with the learned potential PET-MAD (121 atoms): 530 s on 16 vCPUs (AMD EPYC).", "rev-vdW-DF2 search for a saddle and its ends in our DFT code, with the learned potential PET-MAD choosing the steps (121 atoms): 6,840 s on 16 vCPUs (Intel Xeon).", "r²SCAN+rVV10 single point on a slab in our DFT code, with a search for lower electronic states, 2 runs (108 to 121 atoms): 197 to 340 s each on 16 vCPUs (Intel Xeon).", "optB88-vdW single point on a slab in our DFT code, with a search for lower electronic states, 2 runs (108 to 121 atoms): 95 to 147 s each on 16 vCPUs (Intel Xeon).", "RPBE single point on a slab in our DFT code, with a search for lower electronic states, 2 runs (108 to 121 atoms): 40 to 61 s each on 16 vCPUs (AMD EPYC, Intel Xeon).", "rev-vdW-DF2 relaxation of a held top in our DFT code, with the learned potential PET-MAD choosing the steps (121 atoms): 98 s on 16 vCPUs (AMD EPYC).", "rev-vdW-DF2 force constants of an adsorbate by finite differences in our DFT code, 3 runs (121 atoms): 488 to 1,121 s each on 16 vCPUs (Intel Xeon)."]}